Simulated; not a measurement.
{"formula": "CsNiF3", "space_group": "R-3m", "property": "band gap", "method": {"name": "HSE06, without phonons or spin–orbit coupling", "program": "dft", "known_error": "In our tests on 44 magnetic insulators of 3d metals, HSE06 missed the measured gap, mostly an edge of absorption, by 0.7 eV on average, and was usually too wide."}, "notes": ["Whether the gap is direct is judged in the zone of the magnetic cell, which is twice as large as the crystal's primitive cell and folds its bands.", "Excitations within a partly filled d shell can absorb light far below this gap.", "The remaining notes are on the crystal's structure and ground state.", "r²SCAN+U can choose the wrong magnetic order, or give one to a crystal that really has none."], "values": {"band_gap_eV": 6.1, "gap_type": "indirect, but nearly direct", "least_direct_gap_eV": 6.11, "sizes_of_the_largest_moments_within_atomic_spheres_μB": {"Ni": 1.76}}, "measured": ["Measured on CsNiF3 (P63/mmc): ordered moment 2.26 μB (for Ni, neutron diffraction)."], "structure": {"cell": {"a": 6.149, "c": 22.292}, "sites": [["Cs", "3a", 0, 0, 0], ["Cs", "6c", 0, 0, 0.2147], ["Ni", "3b", 0, 0, 0.5], ["Ni", "6c", 0, 0, 0.3793], ["F", "9e", 0.5, 0, 0], ["F", "18h", 0.1421, 0.8579, 0.5595]], "relaxed_in": "r²SCAN+U (U = 2.4 eV on Ni)", "starting_structure": "a calculated one from the Materials Project"}, "ground_state": {"method": "r²SCAN+U", "program": "dft", "energy_above_hull_meV_per_atom": 0, "band_gap_eV": 4.97, "magnetic_order": "antiferromagnetic"}, "run_times": {"this_property": ["HSE06 single point with band energies (30 atoms, 16 k-points, bands at 2 k-points, spin-polarised): 84 s on 16 vCPUs (AMD EPYC)."]}}